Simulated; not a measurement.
{"formula": "SrNi5Sn2", "space_group": "Immm", "property": "Bader charges", "method": {"name": "r²SCAN, with Bader's analysis of the density", "program": "our DFT code", "known_error": "In our tests on over 100 crystals, our DFT code's and VASP's mean charges of an element differed by 0.01 e in the median, and by about 0.3 e at most, in perchlorates, where our DFT code's match a calculation with all the electrons."}, "notes": ["Sites are numbered by element in the order of the structure's list, and are given only where an element's atoms differ by 0.05 e or more.", "A Bader charge is not an oxidation state: in a salt it's usually smaller, and in an alloy it also counts how the atoms share the space.", "Our own script averages the atoms' charges, and gives any maximum of the density on a bond between two like atoms of a non-metal or metalloid to those atoms.", "Electrons between the atoms, as in an electride, count as an atom's unless the density has a maximum there.", "The values leave out spin–orbit coupling."], "structure": {"cell": {"a": 3.928, "b": 6.614, "c": 10.306}, "sites": [["Sr", "2a", 0, 0, 0], ["Ni", "2d", 0.5, 0, 0.5], ["Ni", "8l", 0, 0.1787, 0.3814], ["Sn", "4j", 0.5, 0, 0.2577]], "relaxed_in": "r²SCAN", "starting_structure": "a calculated one from the Alexandria database"}, "values": {"mean_charges_e": {"Sr": 1.33, "Ni": -0.31, "Sn": 0.11}, "charges_of_unlike_sites_e": {"Ni1": -0.22, "Ni2": -0.33}, "mean_basin_volumes_Å3": {"Sr": 17.5, "Ni": 14.7, "Sn": 21.3}}, "ground_state": {"method": "r²SCAN", "program": "our DFT code", "energy_above_hull_meV_per_atom": 193, "magnetic_order": "none"}, "run_times": {"this_property": ["Our DFT code, r²SCAN single point with Bader charges (8 atoms, 675 k-points): 18 s on 4 vCPUs (AMD EPYC)."]}}